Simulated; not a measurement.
{"formula": "GaAl3P4", "space_group": "P-43m", "property": "lattice thermal conductivity", "of": {"temperature_K": 600}, "method": {"name": "the phonons' Boltzmann equation with three-phonon, four-phonon and isotope scattering, and wave-like tunnelling between branches, on forces from r²SCAN", "program": "The DFT code, phono3py 4.13 and FourPhonon 1.3, with our own scripts for the force constants", "known_error": "In our test of r²SCAN near 300 K on 44 crystals that are bonded in three dimensions, it lay typically 13% above single crystals' measured values and 50% above polycrystals', and one in ten was off by a factor of 2."}, "notes": ["The conductivity is the ordered model's. Scattering by disorder is left out, so the disordered alloy's may be several times lower, above all where it mixes unlike masses.", "The conductivity is a mean over directions, for the perfect lattice as it is at 0 K, whether or not that survives to this temperature.", "The force constants were fitted to the forces in 78 randomly displaced supercells, with Born charges found by perturbation theory with r²SCAN.", "The strongest bonds set the cubic forces' share, which says little of a loosely held atom.", "The carriers' medians are weighted by the heat that each mode carries, and that of the free path needn't be the product of the other two. These medians follow whichever modes still carry the heat, so more scattering can raise them.", "Branches are counted from the lowest at each wavevector.", "The phonons' mesh has 1,331 wavevectors, and a listed mode's share of the heat is that of all its equivalent wavevectors together. The modes nearest Γ also stand for the longer waves that the mesh misses, so their shares, and those of the lowest frequencies, depend on the mesh.", "Tunnelling between branches is in the conductivity, and is left out of the shares of the heat and of the medians. Tunnelling isn't calculated again for any figure in grains, with one isotope or without four-phonon scattering.", "The grains' walls are taken to scatter every phonon.", "Wavevectors q are in the reciprocal axes of the conventional cell.", "The remaining notes are on the crystal's structure and ground state.", "The gap in r²SCAN is typically 20 to 30% too narrow, by our tests."], "structure": {"cell": {"a": 5.474}, "sites": [["Ga", "1a", 0, 0, 0], ["Al", "3c", 0, 0.5, 0.5], ["P", "4e", 0.2502, 0.2502, 0.2502]], "relaxed_in": "r²SCAN", "starting_structure": "an ordered model of a disordered alloy, made by putting other elements into a structure from the Materials Project or the Crystallography Open Database and relaxing it with the learned potential PET-OMat"}, "values": {"conductivity_W_per_m_K": 21, "isotopically_pure_conductivity_W_per_m_K": 21, "conductivity_in_100_nm_grains_W_per_m_K": 11, "lattice_thermal_diffusivity_mm2_per_s": 11, "isochoric_heat_capacity_MJ_per_m3_K": 1.93, "heat_carriers": {"median_free_path_nm": 92, "median_speed_km_per_s": 3.7, "median_lifetime_ps": 23, "percent_of_heat_capacity_that_carries_half_the_heat": 1.5}, "frequency_below_which_heat_is_carried_cm-1": {"50%": 78, "90%": 195}, "percent_of_heat_by_frequency_cm-1": {"0 to 50": 25, "50 to 75": 20, "75 to 100": 17, "100 to 125": 10, "125 to 150": 6, "150 to 175": 8, "175 to 200": 5, "200 to 225": 3, "225 to 250": 2, "over 250": 5}, "percent_of_heat_by_branch": {"1": 30, "2": 23, "3": 19, "4": 1, "5": 2, "6": 4, "7 to 24": 21}, "modes_that_carry_the_most_heat": [{"branch": 3, "at": "q = (1/11, 0, 0)", "equivalent_wavevectors": 6, "frequency_cm-1": 39, "speed_km_per_s": 6.9, "lifetime_ps": 120, "percent_of_heat": 5.8}, {"branch": 1, "at": "q = (1/11, 1/11, 0)", "equivalent_wavevectors": 12, "frequency_cm-1": 27, "speed_km_per_s": 3.5, "lifetime_ps": 210, "percent_of_heat": 4.3}, {"branch": 2, "at": "q = (1/11, 0, 0)", "equivalent_wavevectors": 6, "frequency_cm-1": 26, "speed_km_per_s": 4.7, "lifetime_ps": 160, "percent_of_heat": 3.6}, {"branch": 1, "at": "q = (1/11, 0, 0)", "equivalent_wavevectors": 6, "frequency_cm-1": 26, "speed_km_per_s": 4.7, "lifetime_ps": 160, "percent_of_heat": 3.6}, {"branch": 1, "at": "q = (2/11, 1/11, 0)", "equivalent_wavevectors": 24, "frequency_cm-1": 48, "speed_km_per_s": 4.2, "lifetime_ps": 72, "percent_of_heat": 3.5}, {"branch": 3, "at": "q = (1/11, 1/11, 0)", "equivalent_wavevectors": 12, "frequency_cm-1": 59, "speed_km_per_s": 7.2, "lifetime_ps": 35, "percent_of_heat": 3.1}, {"branch": 3, "at": "q = (2/11, 1/11, 0)", "equivalent_wavevectors": 24, "frequency_cm-1": 88, "speed_km_per_s": 6.3, "lifetime_ps": 25, "percent_of_heat": 2.6}, {"branch": 1, "at": "q = (2/11, 1/11, 1/11)", "equivalent_wavevectors": 24, "frequency_cm-1": 52, "speed_km_per_s": 3.9, "lifetime_ps": 54, "percent_of_heat": 2.2}], "heat_capacity_weighted_anharmonic_linewidth_percent_of_frequency": 0.88, "cubic_forces_at_classical_thermal_displacements_percent_of_harmonic": 21, "four_phonon_percent_of_heat_carrying_phonons_scattering": 12, "tunnelling_percent_of_conductivity": 1}, "ground_state": {"method": "r²SCAN", "program": "dft", "energy_above_hull_meV_per_atom": 3, "magnetic_order": "none"}, "notes_on_the_results": {"notes": ["The conductivity would be 14% higher without four-phonon scattering, and 2% lower in the relaxation-time approximation.", "Our own correction for the longest sound waves, which phono3py's mesh samples poorly, gives 10% of the conductivity.", "A separate calculation of its harmonic spectrum, by frozen waves, found no imaginary mode at its own wavevectors."]}, "run_times": {"this_property": ["Drawing of randomly displaced supercells: 2 s on 4 vCPUs (AMD EPYC).", "r²SCAN single point, 48 runs: from 5 s to 10 s (both of those: 40 atoms, 12 k-points) on 16 vCPUs (AMD EPYC), summing to 5.6 min.", "r²SCAN single point, 34 runs: from 8 s (24 atoms, 9 k-points) to 15 s (32 atoms, 12 k-points) on 4 vCPUs (AMD EPYC), summing to 6.4 min.", "r²SCAN DFPT permittivity and Born charges with their ground state (8 atoms, 5×5×5 k-mesh, 5×5×5 k-mesh for the density and further k-points of its own for the field's response): 14 s on 4 vCPUs (AMD EPYC).", "phono3py and FourPhonon, phonon Boltzmann transport with three-phonon scattering and randomly sampled four-phonon processes, after a fit of force constants to given forces (8 atoms, 1,331 three-phonon q-points): 53 s on 16 vCPUs (Intel Xeon).", "Together these used 2.2 vCPU-hours."]}}